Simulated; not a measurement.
{"formula": "CaCePt4", "space_group": "F-43m", "property": "plasma frequency and Fermi velocity", "method": {"name": "r²SCAN", "program": "The DFT code and BoltzTraP2 26.3.1", "known_error": "In our tests on 28 metals, its plasma frequencies missed the measured ones by 13% in the median and were mostly too high, most of all in the magnets Fe and FeSn, at 1.7 and 2.6 times the measured."}, "notes": ["BoltzTraP2 interpolated the bands from 245 irreducible k-points. The sums over the Fermi surface are at 300 K, without spin–orbit coupling. The plasma frequency is Drude's, unscreened. All electrons are taken to have one mean free path λ, which isn't calculated. Correlations that make electrons heavier are left out.", "These are the figures of the magnetic order that is given, and can change much with that order.", "Where Ce's 4f states lie at the Fermi level, their correlation can make the real velocity and plasma frequency far lower.", "The remaining notes are on the crystal's structure and ground state.", "r²SCAN leaves the 4f electron of trivalent Ce at the Fermi level, which can make an insulator a metal. A partly filled 4f shell has several states in r²SCAN, and a calculation can end in one that is up to 0.1 eV per atom above the lowest.", "r²SCAN can give a metal moments that are too large, or that the real one lacks, and can choose the wrong order."], "caution": "The crystal's structure or ground state is in some doubt; see the notes after the results.", "values": {"plasma_frequency_eV": 3.55, "rms_fermi_velocity_1e5_m_per_s": 3.0, "resistivity_times_mean_free_path_1e-16_ohm_m2": 13.3}, "structure": {"cell": {"a": 7.709}, "sites": [["Ca", "4a", 0, 0, 0], ["Ce", "4c", 0.25, 0.25, 0.25], ["Pt", "16e", 0.6254, 0.6254, 0.6254]], "relaxed_in": "r²SCAN", "starting_structure": "a calculated one from the Alexandria database"}, "ground_state": {"method": "r²SCAN", "program": "dft", "energy_above_hull_meV_per_atom": 0, "magnetic_order": "antiferromagnetic", "kind_of_order_is_decided_in_this_method": false}, "notes_on_the_results": {"notes": ["On their own k-mesh, these sums have 1.02 states per eV and atom at the Fermi level.", "The remaining notes are on the crystal's structure and ground state.", "The magnetic order is undecided, since the states that were compared may fill their orbitals differently."]}, "run_times": {"this_property": ["r²SCAN single point with band energies, 5 runs (12 atoms, 392 k-points, spin-polarised): from 39 s (bands at 48 k-points) to 2.2 min (bands at 320 k-points) on 16 vCPUs (Intel Xeon), summing to 6.6 min.", "BoltzTraP2, band interpolation and Boltzmann transport, 3 runs (12 atoms, 18 bands): from 4 s (48 irreducible k-points) to 7 s (245 irreducible k-points) on 4 vCPUs (AMD EPYC), summing to 15 s.", "Together these used 1.8 vCPU-hours."]}}